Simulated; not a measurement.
{"formula": "Y3Mg3Ir2Pd", "space_group": "P-62m", "property": "surface energy and work function", "of": {"face": "(1 0 -1 0)", "termination": "Y, with Ir at 0.53 Å beneath it as cut"}, "method": {"name": "r²SCAN on a slab", "program": "dft", "known_error": "In our r²SCAN tests, work functions were 0.2 eV too low on average and up to 0.7 (37 faces of 16 crystals), and five elements' mean surface energies within 21% of measurement; compounds' are untested."}, "notes": ["The surface stress is rough: in our test on one face of a metal, it went from 0.8 to 1.9 N/m with the mesh and the thickness.", "The cut breaks 13.6 Y–Ir (2.98 Å), 13.6 Y–Mg (3.17 Å) and 6.8 Mg–Ir (2.82 Å) bonds per nm², for the two new faces together.", "The slab is bare and stoichiometric. A learned potential (PET-OMat) chose its cut and starting positions, from which r²SCAN relaxed it. A reconstruction may have been missed, and no other thickness was tried.", "The values leave out spin–orbit coupling."], "values": {"surface_energy_J_per_m2": 1.25, "work_function_eV": 2.98, "tensile_surface_stress_averaged_over_directions_N_per_m": 0.4, "outer_atoms_move_out_from_slab_middle_A": {"Y": -0.1}}, "structure": {"cell": {"a": 7.364, "c": 3.981}, "sites": [["Y", "3f", 0.4168, 0, 0], ["Mg", "3g", 0.752, 0, 0.5], ["Ir", "2d", "1/3", "2/3", 0.5], ["Pd", "1a", 0, 0, 0]], "relaxed_in": "r²SCAN", "starting_structure": "a calculated one from the Open Quantum Materials Database", "slab": {"atoms": 18, "thickness_A": 12.8, "surface_cell": {"a": 3.98, "b": 7.36, "gamma": 90.0}}}, "ground_state": {"method": "r²SCAN", "program": "dft", "energy_above_hull_meV_per_atom": 0, "magnetic_order": "none"}, "notes_on_the_results": {"notes": ["Another cut of this face gives 1.28 J/m²."]}, "run_times": {"this_property": ["The learned potential PET-OMat, first guess at the structure, which DFT may not use (9 atoms): 6 s on 4 vCPUs (AMD EPYC).", "The learned potential PET-OMat, screening and relaxations of candidate slabs, 3 runs (at most 112 atoms): from 20 s (1 face) to 3.6 min (10 faces) on 16 vCPUs (AMD EPYC), summing to 4.6 min.", "r²SCAN relaxation in a fixed cell, 5 runs (cell with vacuum): from 32 s (27 atoms, 25 k-points, 4 steps) to 3.2 min (54 atoms, 20 k-points, 5 steps) on 16 vCPUs (Intel Xeon), summing to 7.6 min.", "r²SCAN single point, 7 runs: from 34 s (27 atoms, 64 k-points, cell with vacuum) to 4.2 min (54 atoms, 42 k-points, cell with vacuum) on 16 vCPUs (Intel Xeon), summing to 12 min.", "r²SCAN single point, 3 runs (9 atoms): from 45 s (1,088 k-points) to 2.8 min (1,260 k-points) on 4 vCPUs (Intel Xeon), summing to 6.3 min.", "Together these used 6.9 vCPU-hours.", "These runs were for 5 cuts of its faces together."]}}